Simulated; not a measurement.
{"formula": "KRhP4O12", "space_group": "C2/m", "property": "band gap", "method": {"name": "HSE06, without phonons or spin–orbit coupling, but for the values that name the coupling", "program": "dft", "known_error": "In our tests on 13 compounds of Ru, Rh or Os without moments, to which it gave under 2.3 eV, HSE06's gap was always wider than the measured one, by 0.35 eV on average."}, "notes": ["If this gap lies between the filled and the empty d levels of Rh, excitations within that shell can absorb light far below it.", "HSE06's band edges were sought on its k-mesh, at points where the ground state's bands lie at or near their edges, and where its own levels pointed to a narrower gap. So a place that symmetry doesn't fix is usually taken from those bands, and is only rough.", "Coordinates of k are in the reciprocal axes of the conventional cell."], "values": {"band_gap_eV": 4.06, "gap_type": "indirect, but nearly direct", "valence_top_at": "near k = (0.08, 0.08, 0.26)", "conduction_bottom_at": "zone-boundary point k = (0, 0, 0.5)", "least_direct_gap_eV": 4.07, "least_direct_gap_at": "zone-boundary point k = (0, 0, 0.5)", "band_gap_with_spin_orbit_eV": 4.04}, "structure": {"cell": {"a": 17.049, "b": 12.336, "c": 5.122, "beta": 101.88}, "sites": [["K", "4i", 0.0912, 0, 0.7425], ["Rh", "4e", 0.25, 0.25, 0], ["P", "8j", 0.0774, 0.2219, 0.1622], ["P", "8j", 0.1906, 0.3806, 0.4697], ["O", "4g", 0, 0.2847, 0], ["O", "4i", 0.3391, 0, 0.6182], ["O", "8j", 0.0544, 0.1242, 0.292], ["O", "8j", 0.1106, 0.3155, 0.3756], ["O", "8j", 0.1343, 0.2089, 0.9737], ["O", "8j", 0.2146, 0.3812, 0.7681], ["O", "8j", 0.2452, 0.1533, 0.6759]], "relaxed_in": "r²SCAN", "starting_structure": "a guess, made by putting other elements into another crystal's structure, and relaxing or resizing it with learned potentials"}, "ground_state": {"method": "r²SCAN", "program": "dft", "energy_above_hull_meV_per_atom": 0, "band_gap_eV": 2.4, "magnetic_order": "none"}, "notes_on_the_results": {"notes": ["At their nearest, the two edges' k-points lie 0.30 Å⁻¹ apart.", "The gap with spin–orbit coupling is HSE06's, less the 0.02 eV that the coupling takes from the gap in r²SCAN on this structure."]}, "run_times": {"this_property": ["HSE06 single point with band energies (36 atoms, 24 k-points, bands at 4 k-points): 46 s on 32 vCPUs (Intel Xeon).", "r²SCAN+SOC single point with band energies (36 atoms, 24 k-points, with a search for the band edges over many further k-points): 46 s on 16 vCPUs (Intel Xeon).", "Together these used 37 vCPU-minutes.", "Of these, the runs added for a study of the band edges with spin–orbit coupling (methods run: r²SCAN+SOC) used 12 vCPU-minutes.", "A calculation may also rest on runs that weren't added for it."]}}